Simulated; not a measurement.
{"formula": "Bi3Se2S2", "space_group": "C2/m", "property": "optical response and colour of a metal", "method": {"name": "r²SCAN+rVV10", "program": "dft", "known_error": "In our tests on 21 metals, its reflectance near 633 nm missed the measured one by 4 percentage points in the median, but by 19 to 28 in copper, TiN and AuAl₂, and in an earlier test by 38 in VN."}, "notes": ["The spectrum is that of independent particles, without local fields or spin–orbit coupling. The free electrons' damping isn't calculated, but taken as 0.1 eV. The transitions between bands are smeared by 0.1 eV, and their lifetimes, which would smooth peaks and dips, are left out.", "A reflectance is a flat surface's at normal incidence, and the colour is that of its mirror reflection in daylight. They and ε are means over polarisations. The film is free-standing and has that mean ε, and the sunlight is AM1.5G. The sphere is far smaller than the wavelength, and a value for a range is a mean over photon energy. The dip is the lowest clear local minimum from 390 to 750 nm, and its place is only rough.", "The lowest plasmon is taken as the first energy at which ε₁ rises through zero with an ε₂ under 2, or under 5 if that zero is sharp. The strongest peak of energy loss can lie far higher. Over 8 eV ε₁ often grazes zero, so the plasmon can be many eV wide, and another zero could have counted. Its energy hasn't been tested against measurement."], "values": {"unscreened_plasma_energy_of_free_electrons_eV": 3.13, "least_unscreened_plasma_energy_over_polarisations_eV": 1.46, "polarisation_of_plasmon_and_onset": "in the direction in which the crystal conducts best", "lowest_plasmon_eV": 16.85, "interband_onset_eV": null, "reflectance_percent": {"450 nm": 48, "550 nm": 44, "633 nm": 38, "650 nm": 37}, "permittivity_at_633_nm": {"ε1": 15, "ε2": 7.2}, "dip_in_reflectance": {"wavelength_nm": 750, "reflectance_percent": 30}, "interband_ε2": {"0.5 eV": 16, "0.75 eV": 5.3, "1 eV": 7.4, "1.25 eV": 6.9, "1.5 eV": 6.2, "2 eV": 8.1, "3 eV": 19, "5 eV": 8.3}, "colour_CIELAB": {"L*": 72, "a*": -3, "b*": -5, "C*": 6}, "sunlight_absorbed_by_an_opaque_piece_percent": 57, "daylight_through_a_10_nm_film_percent": 30, "width_of_hyperbolic_range_eV": 0.55, "absorption_of_a_small_sphere_in_water_um2_per_um3": {"400 to 700 nm": 8.0, "700 to 1350 nm": 6.4}, "mean_interband_ε2_from_800_to_2500_nm": 7.2}, "structure": {"cell": {"a": 15.327, "b": 4.404, "c": 6.86, "beta": 117.63}, "sites": [["Bi", "2a", 0, 0, 0], ["Bi", "4i", 0.2707, 0, 0.2858], ["Se", "4i", 0.3721, 0, 0.0118], ["S", "4i", 0.1331, 0, 0.4567]], "relaxed_in": "r²SCAN+rVV10", "starting_structure": "a calculated one from the Alexandria database"}, "ground_state": {"method": "r²SCAN+rVV10", "program": "dft", "energy_above_hull_meV_per_atom": 134, "magnetic_order": "none"}, "notes_on_the_results": {"notes": ["The free electrons' plasma energy is 3.13 eV (4.6 along b, 2.4 at 41° from a and 1.5 at 14° from c). The plasmon is given for light polarised in the direction in which the crystal conducts best. That polarisation's ε₁ first rises through zero at 1.49 eV, but with an ε₂ of 5.8 that is too damped to count as a plasmon. The lowest zero that is sharp, or has little loss, is the plasmon at 16.85 eV.", "Up to 8 eV, the mean ε₂ of the transitions between bands has local peaks of 7.4 at 1.1 eV and 20 at 3.2 eV. For light polarised in the direction in which the crystal conducts best, the ε₂ of the transitions between bands is already over 1 at 0.3 eV, the lowest energy that is looked at, so no onset is given. A clear window, in which it stays under 1 just above the plasmon, is looked for only where the plasmon lies under 5 eV.", "At 633 nm, depending on the polarisation, the reflectance runs from 35 to 40%, a contrast of 4 points by the unrounded values.", "Between 0.5 and 5 eV, a small sphere of it in water absorbs with its most prominent peak at 1.42 eV, where its cross-section for each volume is 10 μm² per μm³ and ε is −2.1 + 6.1i for the polarisation that absorbs most. By 5 eV that cross-section has risen further, to 64. The sphere's plasmon needs ε₁ near −3.5 and a small ε₂.", "From 0.57 eV to 1.12 eV the crystal is hyperbolic: ε₁ is negative for one polarisation and positive for another, and in both larger in size than ε₂. The loss matters least at 0.76 eV, where ε is −39 + 12i along b and 9.7 + 3.1i at 27° from c. Its lower end is set by the positive ε₁, and just beyond it ε is 4.9 + 5.0i at 19° from c. Its upper end is set by the negative ε₁, and just beyond it ε is −10 + 10i along b."]}, "run_times": {"this_property": ["r²SCAN+rVV10 single point with independent-particle optics (7 atoms, 320 k-points, 56 empty bands): 11 min on 16 vCPUs (AMD EPYC)."]}}